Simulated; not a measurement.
{"formula": "Ba2Ge5N8", "space_group": "Pmn2_1", "property": "spin–orbit splittings at the band edges", "method": {"name": "r²SCAN with spin–orbit coupling", "program": "dft", "known_error": "In our tests on 11 semiconductors with no atom heavier than tellurium, r²SCAN's split-off energies were typically 5% under the measured ones (in Carrier and Wei, arXiv:cond-mat/0403409), while its gaps are usually too narrow, and its spin splittings have had only one test against measurement (Sakano et al., arXiv:1205.3005)."}, "notes": ["The bands, and so the gap, were made self-consistent with spin–orbit coupling, with no atom moved.", "Coordinates of k are in the reciprocal axes of the conventional cell.", "The remaining notes are on the crystal's structure and ground state.", "The gap in r²SCAN is typically 20 to 30% too narrow, by our tests."], "structure": {"cell": {"a": 6.069, "b": 7.225, "c": 9.898}, "sites": [["Ba", "2a", 0, 0.1204, 0], ["Ba", "2a", 0, 0.1376, 0.3655], ["Ge", "2a", 0, 0.5821, 0.907], ["Ge", "2a", 0, 0.6001, 0.4687], ["Ge", "2a", 0, 0.9463, 0.6901], ["Ge", "4b", 0.2472, 0.6671, 0.1862], ["N", "2a", 0, 0.4135, 0.5964], ["N", "2a", 0, 0.5679, 0.0975], ["N", "2a", 0, 0.8162, 0.8509], ["N", "2a", 0, 0.8343, 0.5243], ["N", "4b", 0.2464, 0.9156, 0.1975], ["N", "4b", 0.2479, 0.5538, 0.358]], "relaxed_in": "r²SCAN", "starting_structure": "a guess, made by putting other elements into another crystal's structure, and relaxing or resizing it with learned potentials"}, "values": {"r²SCAN_gap_without_the_coupling_eV": 2.55, "r²SCAN_gap_with_the_coupling_eV": 2.55, "valence_top_at": "near k = (0, 0.25, 0)", "conduction_bottom_at": "Γ", "valence_spin_splitting_meV": 0, "conduction_spin_splitting_meV": 0, "conduction_spin_splitting_coefficient_α_eV_Å": "under 0.05"}, "ground_state": {"method": "r²SCAN", "program": "dft", "energy_above_hull_meV_per_atom": 0, "magnetic_order": "none"}, "notes_on_the_results": {"notes": ["Without the coupling, neither edge is a threefold level that lies clear of the other bands, so no split-off energy is given.", "Spins at the valence edge: the band's two branches lie within 1 meV of each other. The edge is a valley away from the k-points at which time reversal makes them meet, so it has no linear coefficient.", "Spins at the conduction edge: the band's two branches lie within 1 meV of each other. Near Γ they have no splitting that is linear in k, or one with a coefficient under 0.05 eV Å. The fit gives about 0.015, which is too small to be resolved here."]}, "run_times": {"this_property": ["r²SCAN+SOC single point with band energies (30 atoms, 24 k-points, with a search for the band edges over many further k-points): 3.0 min on 16 vCPUs (AMD EPYC)."]}}